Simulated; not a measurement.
{"formula": "Bi2MnSe4", "space_group": "C2/m", "property": "magnetocrystalline anisotropy and orbital moments", "method": {"name": "r²SCAN with spin–orbit coupling, in the projected form, by second variation", "program": "dft", "known_error": "On insulators with first-row d³ or high-spin d⁵ ions in our tests, it missed the measured anisotropy by up to 0.35 meV per magnetic atom. On eight of those in the DFT code, second variation missed by up to 0.13 meV, which was half of that crystal's measured value, and gave the wrong sign for one with a tiny anisotropy. r²SCAN has no unique form for spins that can tilt. On 60 random magnets with small cells, in the DFT code but with older PAW data and coarser k-meshes, the spin–orbit part in its multicollinear form, which we trust less, differed from the projected form's by a median of 21%, and had the other sign for 6. In the projected form, second variation came within 10% of self-consistent runs for 56 of the 58 of those that had both."}, "notes": ["The anisotropy is for 0 K, and includes the dipolar energy. We haven't tested the orbital moments against measurements.", "An element's sites are numbered as they come in the structure.", "The remaining notes are on the crystal's structure and ground state.", "A crystal with this formula and space group has been made, but this one began from another, predicted structure, and needn't have the same arrangement of atoms.", "Without spin–orbit coupling, the gap in r²SCAN+rVV10 of a compound of Pb, Bi or Po can be far wider than the real one, as it is in PbTe and Bi₂Te₃.", "With spin–orbit coupling a gap in r²SCAN+rVV10 is usually too narrow, so it needn't be nearer the real one than the gap without.", "r²SCAN+rVV10 can choose the wrong magnetic order, or give one to a crystal that really has none."], "caution": "Some of these results are doubtful; see the notes after them.", "structure": {"cell": {"a": 14.559, "b": 4.043, "c": 7.15, "beta": 117.18}, "sites": [["Bi", "4i", 0.2725, 0, 0.283], ["Mn", "2a", 0, 0, 0], ["Se", "4i", 0.1102, 0, 0.4292], ["Se", "4i", 0.3823, 0, 0.0256]], "relaxed_in": "r²SCAN+rVV10", "starting_structure": "a calculated one from the Alexandria database"}, "values": {"anisotropy_constant_MJ_per_m3": 0.029, "anisotropy_energy_meV_per_magnetic_atom": 0.034, "easy_axis": "b", "hard_axis": "[0.43 0 1]", "direction_is_clear_of_the_known_error": false, "orbital_moments_μB": {"spins along b": {"Bi": -0.002, "Mn": 0.015, "Se1": 0.001}, "spins along [2 0 −3]": {"Bi": -0.003, "Mn": 0.016, "Se1": 0.005}}}, "ground_state": {"method": "r²SCAN+rVV10", "program": "dft", "energy_above_hull_meV_per_atom": 48, "magnetic_order": "antiferromagnetic"}, "notes_on_the_results": {"notes": ["In the calculated order, spins are parallel out to 7.15 Å, and opposed in all of the Mn–Mn pairs at 7.55 Å and in all at 7.79 Å. The real crystal's pattern can be another.", "Spin–orbit coupling is added to the collinear state by second variation. In r²SCAN the spin moments within atomic spheres are Mn ±4.39 μB. Without spin–orbit coupling, and on a rough k-mesh, the gap is about 1.1 eV.", "The easiest direction comes out as b. Spins along [2 0 −3] cost 0.034 meV per magnetic atom more, and along [0.43 0 1], the hardest, 0.526. The barrier between the first two is K = 0.029 MJ/m³, to within about 0.024 from the k-points and their smearing. K is too near its error, so which direction is easier isn't settled.", "In meV per magnetic atom, the energy along [2 0 −3] less that along b is made of −0.022 from spin–orbit coupling in second variation and +0.056 from the dipolar fields between the atoms (without a sample's shape). Half the change in each element's spin–orbit energy is Bi −0.051, Mn +0.060, Se −0.025. That splits what two elements cause together equally between them, and would add up to the first part if second order were exact.", "Orbital moments are means over a site's atoms, projected on orthogonalised (Löwdin) atomic orbitals, in second variation, and positive where parallel to the atom's spin.", "The elements' parts nearly cancel, so second variation may be far off a self-consistent result.", "The dipolar part is summed over the spin density of the run without spin–orbit coupling. It leaves out each atom's field on itself, taking an atom to be all the points that lie nearest to it. With touching spheres as the atoms, it would be +0.055 meV per magnetic atom, in place of +0.056.", "In its projected form, r²SCAN sees the spin density only along the direction that is being tested, so a tilt of the spins away from that direction has no exchange field.", "The finest k-mesh has 240 points, with a smearing of 0.05 eV. The directions are compared by their free energies at that smearing. The PAW data and the cutoff, of 528 eV, are the defaults of the DFT code.", "The remaining notes are on the crystal's structure and ground state.", "Another structure of this formula, one from the Materials Project in space group C2/m too but with its atoms arranged differently, lies 47 meV per atom below the crystal."]}, "run_times": {"this_property": ["r²SCAN single point (14 atoms, 30 k-points, spin-polarised): 56 s on 4 vCPUs (Intel Xeon).", "NumPy and SciPy, dipolar sum over the spin density: 29 s on 4 vCPUs (Intel Xeon).", "r²SCAN single point with force-theorem magnetic anisotropy, continued from the converged state, 2 runs (14 atoms, 30 k-points, spin-polarised): 2.9 min and 8.6 min (240-point k-mesh for the non-self-consistent bands) on 4 vCPUs (Intel Xeon).", "Together these used 51 vCPU-minutes."]}}